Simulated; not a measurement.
{"title": "First ligand exchange, on Si₀.₅Ge₀.₅(100), with OH on each dimer's Si and H on its Ge, on alternate sides of the row: WF₆ binds at O–H and loses F as HF", "sort": "first ligand exchange", "process": "Steps of this sort occur in a precursor's half-cycle of atomic layer deposition. These molecules and this surface are one of many combinations that were calculated for comparison, and need not be a working process.", "equation": "O–H* + WF₆ → O–WF₅* + HF", "notation": "A star marks what is bound to the surface.", "surface": "Si₀.₅Ge₀.₅(100), with OH on each dimer's Si and H on its Ge, on alternate sides of the row", "molecules": ["WF₆, tungsten hexafluoride", "HF, hydrogen fluoride"], "series": [{"series": "on several surfaces: WF₆ binds at X–H and loses F as HF", "what_changes": "the surface", "here": "Si₀.₅Ge₀.₅(100), with OH on each dimer's Si and H on its Ge, on alternate sides of the row"}], "method": {"slab": "The slab was cut from the bulk crystal, with 7 atomic layers and an H-capped back. The lowest 2 layers and their H are held. The best arrangements from annealing with the learned potential PET-MAD-S were at most 0.01 eV lower in DFT. The cell has r²SCAN+rVV10's own lattice constants. The alloy is one random arrangement, with each layer half Ge and every dimer Si–Ge, whereas Ge gathers at a real face. For this record DFT relaxed all but the 32 held atoms of the slab's 84 (Ge₂₈Si₂₈H₂₄O₄), in a periodic cell of 11.07 by 11.07 Å at 90° (1.22 nm²) that is 27.5 Å high.", "dft": "Plane-wave PAW DFT in our DFT code, with a cutoff of 570 eV (around which the plane waves fade out), a 2×2 mesh of k-points shifted from Γ by 0.5 and 0.5 of a step, Gaussian smearing of 0.01 eV and a dipole correction. Each gas is one molecule in a box, at the same cutoff. Structures were converged on r²SCAN+rVV10's own forces, to 0.03 eV/Å unless a doubt says otherwise, by our optimiser, in which a learned potential only chooses the next point. Each energy is then a single point with a search for lower electronic states, magnetic ones included. The values in HSE06-D3(BJ), rev-vdW-DF2 and RPBE are such single points on r²SCAN+rVV10's structures, and not those methods' own minima or saddles. RPBE has no dispersion term, so can put a state that dispersion binds, as it does a large adsorbed molecule, far too high.", "search": "Paths were searched with the potential PET-MAD (PET-MAD-S 1.6, learned from r²SCAN without spin), with D3(BJ) added. From 2 choices of reacting atoms it relaxed 222 poses with the bonds half made, tried to climb from 32 of them to saddles, and drove the bonds from 20 other starts, and found 52 paths, repeats included. A second learned potential made 143 further searches for saddles and relaxed 200 poses of the adsorbed gas. The path that is given began as the second potential's proposal. 6 of the lowest paths were then tried in DFT. The record gives one that runs downhill from the gas if there is one, and otherwise the lowest, preferring those without side reactions. Each saddle has a negative curvature in DFT, and was followed down on both sides. A lower path, or another reaction altogether, may exist. Any barrier between the gas and the path's start wasn't searched for in DFT.", "clusters": "A value “on a cluster” is the slab's in HSE06-D3(BJ), plus the named method's less HSE06-D3(BJ)'s on H4F6OSiW, which is cut from each structure around the reacting atoms, with H on its 3 cut bonds. A gas is its own cluster. Those runs are our DFT code's, all-electron and scalar-relativistic, with the functionals in x2c-TZVPPall with added diffuse functions, and with no counterpoise correction. Whatever the cluster leaves out, such as most of a molecule's binding by dispersion, stays the hybrid's. As a test of the cut, the change from r²SCAN+rVV10 to HSE06-D3(BJ) in the barrier differs by 0.01 eV between cluster and slab, or 2% of that value.", "zero_point_terms": "They are harmonic, from the vibrations of 10 atoms at and around the reacting bonds, with all the others held. Each is for r²SCAN+rVV10's own states, and needn't suit a method whose value is between others.", "warnings": "The optimiser's points go through the program's interface for dynamics, which can warn of a trajectory's energy whenever the search jumps to an unrelated structure. A real change of electronic state at a given structure shows against its single point, and is then listed as a doubt."}, "known_errors": ["This sort of step missed our check against measurements. Against 4 measured apparent activation energies, of silanes with silica's OH and of water with Al–CH₃, with zero-point terms added, r²SCAN+rVV10 was off by 0.27 eV on average (31% of their mean size), and too low in 2. On the same structures the error was 0.26 eV (30%) in HSE06-D3(BJ), 0.28 eV (33%) in rev-vdW-DF2, 0.48 eV (56%) in RPBE. Of 5 differences over 0.3 eV between those cases, r²SCAN+rVV10 had the right sign in 3, and was off by 0.45 eV (55%) on average. One reference was measured in supercritical CO₂, and one is our slope through two measured rates. No barrier of a metal precursor, or on a nitride, was checked. As a rough test of energies, one molecule's ligand exchanges in r²SCAN+rVV10 released this share of a whole cycle's measured heat, which includes the film's condensation: 72% for Al₂O₃.", "In 97 random steps of this kind, searched with one potential, a second search with twice the tries found a path more than 0.1 eV lower, or one with no barrier, in 16, where barriers averaged 0.9 eV. Three slower ones hadn't ended, and neither search can find a mechanism that wasn't among its routes.", "On our structures, mostly of non-metals, VASP's single points repeated 133 of r²SCAN+rVV10's barriers to 0.008 eV on average (1% of their mean size), and 159 reaction energies to 0.012 eV (1%). A finer k-mesh moved such values by under 0.01 eV on average (under 1%), and by 0.17 eV at most.", "Energies are electronic ones, extrapolated to no smearing, with no zero-point, thermal or entropy terms and no spin–orbit coupling. They hold for this slab and coverage, and the slab's size wasn't varied for this case."], "reacting_bonds": {"site_and_mechanism": "at an OH bonded to one Si, with that group's own hydrogen", "bonds_to_form": ["H80–F86", "W85–O79"], "bonds_to_break": ["O79–H80"], "bonds_free_to_break_or_stay": ["W85–F86"]}, "outcome": "One saddle was found on the path.", "values": [{"quantity": "barrier", "definition": "The energy of the saddle less that of the path's start.", "eV": {"r²SCAN+rVV10": 0.64, "HSE06-D3(BJ)": 0.67, "rev-vdW-DF2": 0.5, "RPBE": 0.44, "ωB97M-V on a cluster": 0.76}, "agreement": "The slab's 3 methods with dispersion span 0.17 eV, or 27% of r²SCAN+rVV10's value.", "zero_point_term_to_add_eV": {"r²SCAN+rVV10": -0.11}}, {"quantity": "saddle's energy from the gas", "definition": "The energy of the saddle less that of the reactants apart. It's negative where the saddle lies below the gas's level.", "eV": {"r²SCAN+rVV10": 0.02, "HSE06-D3(BJ)": 0.11, "rev-vdW-DF2": 0.13, "RPBE": 1.13, "ωB97M-V on a cluster": 0.11}, "agreement": "The slab's 3 methods with dispersion agree on the sign, and span 0.11 eV.", "zero_point_term_to_add_eV": {"r²SCAN+rVV10": -0.04}}, {"quantity": "reverse barrier", "definition": "The energy of the saddle less that of the path's end.", "eV": {"r²SCAN+rVV10": 1.11, "HSE06-D3(BJ)": 1.34, "rev-vdW-DF2": 1.15, "RPBE": 1.32, "ωB97M-V on a cluster": 1.3}, "agreement": "The slab's 3 methods with dispersion span 0.23 eV, or 21% of r²SCAN+rVV10's value.", "zero_point_term_to_add_eV": {"r²SCAN+rVV10": -0.06}}, {"quantity": "largest rise", "definition": "Each method's own largest rise from one state to a later one, between the reactants and the products, among the states that it calculated. In r²SCAN+rVV10 it's from the path's start to the saddle.", "eV": {"r²SCAN+rVV10": 0.64, "HSE06-D3(BJ)": 0.67, "rev-vdW-DF2": 0.5, "RPBE": 1.13, "ωB97M-V on a cluster": 0.76}, "agreement": "The slab's 3 methods with dispersion span 0.17 eV, or 27% of r²SCAN+rVV10's value.", "zero_point_term_to_add_eV": {"r²SCAN+rVV10": -0.11}}, {"quantity": "adsorption energy", "definition": "The energy of the path's start less that of the reactants apart. It's negative where the gas binds, before it reacts. Only places near the reacting sites were searched.", "eV": {"r²SCAN+rVV10": -0.62, "HSE06-D3(BJ)": -0.56, "rev-vdW-DF2": -0.36, "RPBE": 0.69, "ωB97M-V on a cluster": -0.64}, "agreement": "The slab's 3 methods with dispersion agree on the sign, and span 0.26 eV, or 42% of r²SCAN+rVV10's value. RPBE, without dispersion, has the opposite sign to r²SCAN+rVV10.", "zero_point_term_to_add_eV": {"r²SCAN+rVV10": 0.07}}, {"quantity": "reaction energy", "definition": "The energy of the products apart less that of the reactants apart. It's negative where the step releases energy. The surface after was relaxed from this path's end, and may not be in its lowest form.", "eV": {"r²SCAN+rVV10": -0.6, "HSE06-D3(BJ)": -0.8, "rev-vdW-DF2": -0.6, "RPBE": -0.05, "ωB97M-V on a cluster": -0.75}, "agreement": "The slab's 3 methods with dispersion agree on the sign, and span 0.20 eV, or 33% of r²SCAN+rVV10's value. RPBE, without dispersion, has the same sign as r²SCAN+rVV10.", "zero_point_term_to_add_eV": {"r²SCAN+rVV10": -0.07}}, {"quantity": "reaction energy before anything leaves", "definition": "The energy of the path's end less that of the reactants apart.", "eV": {"r²SCAN+rVV10": -1.09, "HSE06-D3(BJ)": -1.23, "rev-vdW-DF2": -1.02, "RPBE": -0.19, "ωB97M-V on a cluster": -1.18}, "agreement": "The slab's 3 methods with dispersion agree on the sign, and span 0.21 eV, or 19% of r²SCAN+rVV10's value. RPBE, without dispersion, has the same sign as r²SCAN+rVV10.", "zero_point_term_to_add_eV": {"r²SCAN+rVV10": 0.01}}, {"quantity": "desorption energy of what leaves", "definition": "The energy of the products apart less that of the path's end. It includes the surface's relaxation afterwards, and no barrier to it was searched for.", "eV": {"r²SCAN+rVV10": 0.49, "HSE06-D3(BJ)": 0.43, "rev-vdW-DF2": 0.42, "RPBE": 0.14, "ωB97M-V on a cluster": 0.44}, "agreement": "The slab's 3 methods with dispersion agree on the sign, and span 0.07 eV, or 14% of r²SCAN+rVV10's value. RPBE, without dispersion, has the same sign as r²SCAN+rVV10.", "zero_point_term_to_add_eV": {"r²SCAN+rVV10": -0.08}}], "rate_constants": {"about": "log₁₀ of rates in s⁻¹ over one saddle at one site, by harmonic transition-state theory. Each takes its method's energies, and r²SCAN+rVV10's quantum vibrations of the atoms that the zero-point terms cover, with those under 50 cm⁻¹ raised to that. The spread is that of the methods with dispersion. It isn't the whole error, since tunnelling, other paths, anharmonic motion and the other atoms' entropy are left out. None is given where a barrier is too low for the theory, or from a molecule that the method binds by under 3kT. They haven't been checked against measurements, and aren't rates of growth or etching.", "tables": [{"of": "From the gas over the saddle. It's for a free site and an ideal gas at 1 Torr, and holds while adsorbed molecules mostly desorb again. None is given where they would mostly fill the site.", "rates": [{"celsius": 100, "log10_per_second": {"r²SCAN+rVV10": 0.6, "HSE06-D3(BJ)": -0.7, "rev-vdW-DF2": -1.0, "RPBE": -14.4, "ωB97M-V on a cluster": -0.8}, "spread_in_decades": 1.6}, {"celsius": 200, "log10_per_second": {"r²SCAN+rVV10": 0.5, "HSE06-D3(BJ)": -0.5, "rev-vdW-DF2": -0.7, "RPBE": -11.3, "ωB97M-V on a cluster": -0.5}, "spread_in_decades": 1.2}, {"celsius": 300, "log10_per_second": {"r²SCAN+rVV10": 0.6, "HSE06-D3(BJ)": -0.3, "rev-vdW-DF2": -0.5, "RPBE": -9.2, "ωB97M-V on a cluster": -0.3}, "spread_in_decades": 1.1}, {"celsius": 400, "log10_per_second": {"r²SCAN+rVV10": 0.6, "HSE06-D3(BJ)": -0.1, "rev-vdW-DF2": -0.3, "RPBE": -7.7, "ωB97M-V on a cluster": -0.1}, "spread_in_decades": 0.9}]}, {"of": "From the path's start over the saddle. The molecule can desorb instead, so this doesn't rank gases by how readily they react.", "rates": [{"celsius": 100, "log10_per_second": {"r²SCAN+rVV10": 5.9, "HSE06-D3(BJ)": 5.3, "rev-vdW-DF2": 7.8, "RPBE": null, "ωB97M-V on a cluster": 4.2}, "spread_in_decades": 3.6}, {"celsius": 200, "log10_per_second": {"r²SCAN+rVV10": 7.4, "HSE06-D3(BJ)": 7.0, "rev-vdW-DF2": 8.9, "RPBE": null, "ωB97M-V on a cluster": 6.1}, "spread_in_decades": 2.8}, {"celsius": 300, "log10_per_second": {"r²SCAN+rVV10": 8.4, "HSE06-D3(BJ)": 8.1, "rev-vdW-DF2": 9.6, "RPBE": null, "ωB97M-V on a cluster": 7.3}, "spread_in_decades": 2.3}, {"celsius": 400, "log10_per_second": {"r²SCAN+rVV10": 9.1, "HSE06-D3(BJ)": 8.8, "rev-vdW-DF2": 10.1, "RPBE": null, "ωB97M-V on a cluster": 8.2}, "spread_in_decades": 1.9}]}, {"of": "Backwards from the path's end over the saddle. The molecule can desorb instead, so this doesn't rank gases by how readily they react.", "rates": [{"celsius": 100, "log10_per_second": {"r²SCAN+rVV10": -2.3, "HSE06-D3(BJ)": -5.4, "rev-vdW-DF2": -2.9, "RPBE": null, "ωB97M-V on a cluster": -4.9}, "spread_in_decades": 3.1}, {"celsius": 200, "log10_per_second": {"r²SCAN+rVV10": 0.6, "HSE06-D3(BJ)": -1.8, "rev-vdW-DF2": 0.2, "RPBE": null, "ωB97M-V on a cluster": -1.4}, "spread_in_decades": 2.4}, {"celsius": 300, "log10_per_second": {"r²SCAN+rVV10": 2.6, "HSE06-D3(BJ)": 0.5, "rev-vdW-DF2": 2.2, "RPBE": null, "ωB97M-V on a cluster": 0.9}, "spread_in_decades": 2.1}, {"celsius": 400, "log10_per_second": {"r²SCAN+rVV10": 3.9, "HSE06-D3(BJ)": 2.2, "rev-vdW-DF2": 3.6, "RPBE": null, "ωB97M-V on a cluster": 2.5}, "spread_in_decades": 1.7}]}]}, "notes": ["A separate search over sites and conformers found no product of this equation alone that lies more than 0.05 eV below this path's."], "states": {"about": "All of these are r²SCAN+rVV10's, unless a key names another method. An atom's number is its place in the cell, and a bonded neighbour is any atom within about 1.3 times the sum of the covalent radii, which at a saddle can be a mere contact. Energies count from the surface before the step, with any arriving gas far away. An imaginary wavenumber is from DFT's curvature along a direction that the optimiser's model gave, so its size is a lower limit. Stiff vibrations are the harmonic ones above 1300 cm⁻¹, of the atoms around the reacting bonds alone. Bader's charges are left out where their basins were doubtful, and on a slab with covalent bonds between like atoms, where their signs can mislead. Löwdin's are on another scale, and are too positive by the electrons that their orbitals miss, as their mean shows. A slab's gap and edges are those of the whole thin slab at its k-points, surface states and underside included, so they aren't the material's own. Those points omit Γ, so they can overstate even the slab's gap, and serve only to compare states. Where a molecule has no bound empty level, its LUMO is a state of its box. The dipole is the whole cell's, and is positive where its positive end is on top.", "in_order": [{"state": "the surface before the step", "is": "a minimum", "lengths_Å": {"O79–H80": 0.96}, "stiff_vibrations_per_cm": [3837], "bonded_neighbours_Å": {"O79": "H80 0.96, Si53 1.66", "H80": "O79 0.96"}, "loewdin_charges_e": {"O79": -0.74, "H80": 0.43, "mean of all atoms": 0.04}, "gap_eV": {"r²SCAN+rVV10": 1.48, "HSE06-D3(BJ)": 1.89}, "band_edges_from_the_vacuum_eV": {"r²SCAN+rVV10": {"highest_filled": -4.72, "lowest_empty": -3.24}, "HSE06-D3(BJ)": {"highest_filled": -4.98, "lowest_empty": -3.09}}, "dipole_e_Å": 0.23}, {"state": "the arriving gas", "is": "a molecule of WF₆", "lengths_Å": {"W85–F86": 1.84}, "bonded_neighbours_Å": {"W85": "F91 1.84, F90 1.84, F89 1.84, F86 1.84, F87 1.84, F88 1.84", "F86": "W85 1.84"}, "loewdin_charges_e": {"W85": 2.41, "F86": -0.36, "mean of all atoms": 0.04}, "homo_lumo_gap_eV": {"r²SCAN+rVV10": 5.94, "HSE06-D3(BJ)": 7.39}}, {"state": "the path's start", "is": "a minimum", "energy_eV": -0.62, "lengths_Å": {"H80–F86": 2.15, "W85–O79": 2.22, "O79–H80": 0.97, "W85–F86": 1.87}, "stiff_vibrations_per_cm": [3758], "bonded_neighbours_Å": {"O79": "H80 0.97, Si53 1.74, W85 2.22", "H80": "O79 0.97", "W85": "F91 1.85, F89 1.85, F86 1.87, F88 1.87, F90 1.88, F87 1.88, O79 2.22", "F86": "W85 1.87"}, "loewdin_charges_e": {"O79": -0.67, "H80": 0.44, "W85": 2.38, "F86": -0.4, "mean of all atoms": 0.04}, "gap_eV": {"r²SCAN+rVV10": 0.39, "HSE06-D3(BJ)": 0.91}, "dipole_e_Å": -0.19}, {"state": "the saddle", "is": "a saddle", "energy_eV": 0.02, "lengths_Å": {"H80–F86": 1.08, "W85–O79": 2.0, "O79–H80": 1.28, "W85–F86": 2.18}, "angles_deg": {"O79–H80–F86": 134, "W85–F86–H80": 80, "H80–O79–W85": 84, "F86–W85–O79": 62}, "imaginary_wavenumber_per_cm": 397, "stiff_vibrations_per_cm": [1946], "bonded_neighbours_Å": {"O79": "Si53 1.69, W85 2.00", "H80": "F86 1.08", "W85": "F89 1.84, F91 1.85, F90 1.86, F87 1.88, F88 1.88, F86 2.18, O79 2.00", "F86": "H80 1.08, W85 2.18"}, "loewdin_charges_e": {"O79": -0.69, "H80": 0.45, "W85": 2.33, "F86": -0.42, "mean of all atoms": 0.04}, "gap_eV": {"r²SCAN+rVV10": 0.22, "HSE06-D3(BJ)": 0.57}, "dipole_e_Å": -0.3}, {"state": "the path's end", "is": "a minimum", "energy_eV": -1.09, "lengths_Å": {"H80–F86": 0.95, "W85–O79": 1.82, "O79–H80": 3.93, "W85–F86": 3.96}, "stiff_vibrations_per_cm": [3527], "bonded_neighbours_Å": {"O79": "Si53 1.68, W85 1.82", "H80": "F86 0.95", "W85": "O79 1.82, F89 1.84, F91 1.84, F87 1.87, F88 1.89, F90 1.89", "F86": "H80 0.95"}, "loewdin_charges_e": {"O79": -0.6, "H80": 0.48, "W85": 2.29, "F86": -0.48, "mean of all atoms": 0.04}, "gap_eV": {"r²SCAN+rVV10": 0.71, "HSE06-D3(BJ)": 1.2}, "dipole_e_Å": -0.38}, {"state": "the surface after the step", "is": "a minimum", "lengths_Å": {"W85–O79": 1.82}, "bonded_neighbours_Å": {"O79": "Si53 1.69, W85 1.82", "W85": "O79 1.82, F91 1.84, F89 1.84, F87 1.86, F90 1.88, F88 1.89"}, "loewdin_charges_e": {"O79": -0.61, "W85": 2.29, "mean of all atoms": 0.04}, "gap_eV": {"r²SCAN+rVV10": 0.63, "HSE06-D3(BJ)": 1.12}, "band_edges_from_the_vacuum_eV": {"r²SCAN+rVV10": {"highest_filled": -5.56, "lowest_empty": -4.93}, "HSE06-D3(BJ)": {"highest_filled": -5.78, "lowest_empty": -4.67}}, "dipole_e_Å": -0.34}, {"state": "the leaving gas", "is": "a molecule of HF", "lengths_Å": {"H80–F86": 0.92}, "stiff_vibrations_per_cm": [4095], "bonded_neighbours_Å": {"H80": "F86 0.92", "F86": "H80 0.92"}, "loewdin_charges_e": {"H80": 0.53, "F86": -0.46, "mean of all atoms": 0.04}, "homo_lumo_gap_eV": {"r²SCAN+rVV10": 9.73, "HSE06-D3(BJ)": 10.74}}]}, "structures": {"about": "Positions in Å of the reacting groups and the atoms that hold them, with the vacuum along +z. The slab is periodic in its plane, so two bonded atoms may be printed a cell apart. The minima and saddles are r²SCAN+rVV10's.", "the path's start": "Si53 10.49 6.08 15.05; O79 10.75 5.70 16.73; H80 10.52 6.40 17.35; W85 11.97 4.18 17.80; F86 11.88 5.72 18.87; F87 11.97 2.33 18.13; F88 11.51 3.48 16.13; F89 10.27 3.97 18.50; F90 13.24 5.07 16.74; F91 13.45 3.93 18.87", "the saddle": "Si53 10.50 6.08 15.07; O79 10.87 5.72 16.69; H80 11.01 6.44 17.73; W85 11.61 4.27 17.86; F86 11.38 6.26 18.73; F87 11.96 2.45 18.14; F88 11.42 3.46 16.18; F89 9.89 4.03 18.47; F90 13.31 4.84 17.35; F91 12.28 4.25 19.58", "the path's end": "Si53 10.48 6.10 15.06; O79 10.92 5.64 16.62; H80 7.10 5.67 17.50; W85 11.86 4.66 17.84; F86 8.04 5.68 17.62; F87 12.96 3.53 18.84; F88 11.52 3.13 16.78; F89 10.43 4.24 18.90; F90 13.44 5.04 16.86; F91 12.25 6.08 18.95"}, "run_times": ["search for the step's paths with the learned potential PET-MAD and D3(BJ) (91 atoms): 2,277 s on 16 vCPUs (Intel Xeon).", "first guesses at the step's saddles with the learned potential PET-MAD and D3(BJ) (91 atoms): 343 s on 16 vCPUs (AMD EPYC).", "searches for saddles and their ends with a learned potential, and not DFT, 3 runs (91 atoms): 16 to 194 s each on one shared H100.", "turning groups about their bonds, with no energies: 3 s on 4 vCPUs (AMD EPYC).", "relaxations with a learned potential, and not DFT, 2 runs (89 to 91 atoms): 40 to 49 s each on one shared H100.", "checks of the proposed structures with the learned potential PET-MAD and D3(BJ), 2 runs (91 atoms): 22 to 187 s each on 8 vCPUs (AMD EPYC, Intel Xeon).", "r²SCAN+rVV10 relaxation in our DFT code, with the learned potential PET-MAD choosing the steps, 12 runs (84 to 91 atoms): 60 to 1,390 s each on 16 vCPUs (AMD EPYC, Intel Xeon).", "r²SCAN+rVV10 single point in our DFT code, with a search for lower electronic states, 15 runs (84 to 91 atoms): 122 to 1,401 s each on 16 vCPUs (AMD EPYC, AMD EPYC 9755, Intel Xeon).", "r²SCAN+rVV10 relaxation of a molecule in our DFT code, with the learned potential PET-MAD choosing the steps, 2 runs (2 to 7 atoms): 14 to 19 s each on 8 vCPUs (AMD EPYC).", "r²SCAN+rVV10 single point of a molecule in our DFT code, with a search for lower electronic states, 2 runs (2 to 7 atoms): 20 to 31 s each on 8 vCPUs (AMD EPYC, AMD EPYC 9755).", "r²SCAN+rVV10 search for saddles and their ends in our DFT code, with the learned potential PET-MAD choosing the steps (91 atoms): 3,254 s on 16 vCPUs (Intel Xeon).", "search for the lowest product with the learned potential PET-MAD and D3(BJ) (91 atoms): 547 s on 16 vCPUs (AMD EPYC).", "rev-vdW-DF2 single point of a molecule in our DFT code, with a search for lower electronic states, 2 runs (2 to 7 atoms): 14 to 23 s each on 8 vCPUs (AMD EPYC, Intel Xeon).", "RPBE single point of a molecule in our DFT code, with a search for lower electronic states, 2 runs (2 to 7 atoms): 7 to 11 s each on 8 vCPUs (AMD EPYC, Intel Xeon).", "HSE06-D3(BJ) single point of a molecule in our DFT code, with a search for lower electronic states (7 atoms): 12 s on one H200.", "HSE06-D3(BJ) single point of a molecule in our DFT code, with a search for lower electronic states (2 atoms): 22 s on 8 vCPUs (Intel Xeon).", "rev-vdW-DF2 single point in our DFT code, with a search for lower electronic states (84 atoms): 70 s on 16 vCPUs (AMD EPYC).", "RPBE single point in our DFT code, with a search for lower electronic states (84 atoms): 75 s on 16 vCPUs (AMD EPYC).", "HSE06-D3(BJ) single point in our DFT code, with a search for lower electronic states (84 atoms): 26 s on one H100.", "rev-vdW-DF2 single points on 4 structures in our DFT code, with a search for lower electronic states (91 atoms): 570 s on 16 vCPUs (AMD EPYC).", "RPBE single points on 4 structures in our DFT code, with a search for lower electronic states (91 atoms): 421 s on 16 vCPUs (AMD EPYC).", "HSE06-D3(BJ) single points on 4 structures in our DFT code, with a search for lower electronic states (91 atoms): 106 s on one H100.", "r²SCAN+rVV10 force constants by finite differences in our DFT code, 5 runs (84 to 91 atoms): 227 to 1,013 s each on 16 vCPUs (AMD EPYC).", "r²SCAN+rVV10 force constants by finite differences in our DFT code, 2 runs (2 to 7 atoms): 52 to 131 s each on 8 vCPUs (AMD EPYC, Intel Xeon).", "single points of a molecule or a capped cluster in HSE06-D3(BJ), ωB97M-V, r²SCAN+rVV10, in a triple-zeta basis, in our DFT code, 7 runs (2 to 13 atoms): 4 to 30 s each on 8 vCPUs (AMD EPYC, Intel Xeon)."]}